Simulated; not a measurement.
{"formula": "Cs2CaPaSe4", "space_group": "P2/m", "property": "band gap", "method": {"name": "HSE06, without phonons or spin–orbit coupling", "program": "dft", "known_error": "We have no test on such magnets, and in our tests on four magnetic dioxides of actinides HSE06 missed the measured gap by 0.3 eV on average."}, "notes": ["Whether the gap is direct is judged in the zone of the magnetic cell, which is twice as large as the crystal's primitive cell and folds its bands.", "Spin–orbit coupling, which is left out, splits a partly filled f shell, and may change this gap markedly.", "The remaining notes are on the crystal's structure and ground state.", "Few compounds of Pa have been made, so a missing competing phase is likelier than usual.", "A partly filled 5f shell has several states in r²SCAN, and a calculation can end in one that is up to 0.1 eV per atom above the lowest, with another gap and another ranking of the magnetic orders.", "r²SCAN puts the filled 5f levels of protactinium too high and the empty ones too low, so the real gap may be much wider than r²SCAN's.", "r²SCAN+rVV10 can choose the wrong magnetic order, or give one to a crystal that really has none."], "caution": "The crystal's structure or ground state is in some doubt; see the notes after the results.", "structure": {"cell": {"a": 7.418, "b": 4.339, "c": 8.666, "beta": 106.77}, "sites": [["Cs", "1a", 0, 0, 0], ["Cs", "1e", 0.5, 0.5, 0], ["Ca", "1f", 0, 0.5, 0.5], ["Pa", "1g", 0.5, 0, 0.5], ["Se", "2m", 0.2424, 0, 0.6873], ["Se", "2n", 0.2796, 0.5, 0.3115]], "relaxed_in": "r²SCAN+rVV10", "starting_structure": "a calculated one from the Alexandria database"}, "values": {"band_gap_eV": 2.08, "gap_type": "indirect, but nearly direct", "least_direct_gap_eV": 2.09, "band_gap_with_spin_orbit_eV": null}, "ground_state": {"method": "r²SCAN+rVV10", "program": "dft", "energy_above_hull_meV_per_atom": 0, "band_gap_eV": 0.74, "band_gap_with_spin_orbit_eV": 0.58, "magnetic_order": "antiferromagnetic"}, "notes_on_the_results": {"notes": ["HSE06 with spin–orbit coupling isn't set up here for magnets. The change that the coupling makes in r²SCAN+rVV10 would leave a gap of 1.92 eV, but what it does to this partly filled shell there needn't hold in HSE06.", "The remaining notes are on the crystal's structure and ground state.", "The ground state's moments on protactinium are the spins alone, without the orbital moments that spin–orbit coupling brings. The real moments on protactinium, and their order, may be quite different, or they may vanish."]}, "run_times": {"this_property": ["HSE06 single point with band energies (16 atoms, 16 k-points, bands at 6 k-points, spin-polarised): 12 min on 16 vCPUs (Intel Xeon).", "HSE06 single point with band energies (16 atoms, 16 k-points, bands at 6 k-points, spin-polarised): 5.1 min on 32 vCPUs (Intel Xeon).", "PBEsol+U single point, 3 runs (16 atoms, 6 k-points, spin-polarised): 15 s to 1.9 min each on 4 vCPUs (Intel Xeon), summing to 3.0 min.", "PBEsol+U search for the lowest filling of the orbitals (16 atoms, 6 k-points, spin-polarised, light settings): 5.1 min on 4 vCPUs (Intel Xeon).", "Together these used 6.5 vCPU-hours."]}}